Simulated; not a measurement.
{"formula": "RbLi2AcSb2", "space_group": "P-3m1", "property": "band gap", "method": {"name": "HSE06, without phonons or spin–orbit coupling, but for the values that name the coupling", "program": "dft", "known_error": "In our tests on 150 semiconductors to which it gave 1 to 4 eV, HSE06 missed the measured gap by 0.3 eV on average, and was up to about 1 eV too narrow in ionic ones."}, "notes": ["The change that spin–orbit coupling makes to the gap is from HSE06 made self-consistent with it.", "In our tests on 16 gaps under 4 eV, HSE06 with the coupling was 0.2 eV narrower than measured on average, and it can be 1 eV narrower in an ionic crystal."], "values": {"band_gap_eV": 1.3, "gap_type": "indirect", "valence_top_at": "Γ", "conduction_bottom_at": "M", "least_direct_gap_eV": 1.7, "least_direct_gap_at": "Γ", "band_gap_with_spin_orbit_eV": 1.08, "least_direct_gap_with_spin_orbit_eV": 1.46}, "structure": {"cell": {"a": 4.822, "c": 9.429}, "sites": [["Rb", "1a", 0, 0, 0], ["Li", "2d", "1/3", "2/3", 0.2566], ["Ac", "1b", 0, 0, 0.5], ["Sb", "2d", "1/3", "2/3", 0.7131]], "relaxed_in": "r²SCAN+rVV10", "starting_structure": "a calculated one from the Alexandria database"}, "ground_state": {"method": "r²SCAN+rVV10", "program": "dft", "energy_above_hull_meV_per_atom": 0, "band_gap_eV": 1.12, "band_gap_with_spin_orbit_eV": 0.93, "magnetic_order": "none"}, "run_times": {"this_property": ["HSE06 single point with band energies (6 atoms, 108 k-points, bands at 3 k-points): 55 s on 16 vCPUs (Intel Xeon).", "HSE06 single point (6 atoms, 36 k-points): 5 s on 16 vCPUs (AMD EPYC).", "HSE06+SOC single point (6 atoms, 36 k-points): 8.2 min on 16 vCPUs (AMD EPYC).", "Together these used 2.4 vCPU-hours."]}}